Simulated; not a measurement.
{"formula": "Ag2BeGeSe4", "space_group": "I-4", "property": "Seebeck coefficient against doping and temperature", "of": {"carriers": "electrons"}, "method": {"name": "Boltzmann equation at a constant relaxation time, on HSE06's bands with spin–orbit coupling, as our own script fitted them to its levels and r²SCAN's", "program": "The DFT code and BoltzTraP2 26.3.1"}, "notes": ["BoltzTraP2 interpolated the bands from 382 k-points that symmetry leaves distinct, and misses further points near the edges by about 1 meV.", "Each mass is that of one parabolic band with as many electrons and the same conductivity or Seebeck coefficient.", "The values without an axis are for grains of all orientations side by side.", "While one sign of carrier conducts, the coefficient depends on how the relaxation time changes with energy, and not on its length. The second set of values has scattering in proportion to the density of states, which in doped crystals missed measurements by more, nearly always falling short, and sometimes had the wrong sign.", "Doping only moves the Fermi level in the static crystal's bands, which is crude at 10²¹ per cm³. Phonon drag and polarons are left out, and whether the crystal can be so doped or so heated isn't calculated.", "The remaining notes are on the crystal's structure and ground state.", "r²SCAN puts Cu's and Ag's filled d levels too high, so such a compound's gap is typically 0.6 to 1.1 eV too narrow, and can close."], "caution": "Some of these results are doubtful; see the notes after them.", "values": {"net_doping_per_cm3": [1e+18, 1e+19, 1e+20, 1e+21], "seebeck_coefficient_microvolt_per_K": {"300 K": [-260, -98, -57, null], "600 K": [-361, -183, -105, null], "900 K": [-452, -268, -151, null]}, "seebeck_coefficient_with_scattering_by_density_of_states_microvolt_per_K": {"300 K": [-209, -60, 44, null], "600 K": [-293, -112, 26, null], "900 K": [-354, -164, -8, null]}, "seebeck_coefficient_by_axis_microvolt_per_K": {"a": {"300 K": [-261, -99, -59, null], "600 K": [-362, -184, -109, null], "900 K": [-457, -273, -158, null]}, "c": {"300 K": [-259, -97, -53, null], "600 K": [-358, -179, -95, null], "900 K": [-443, -258, -134, null]}}, "conductivity_over_relaxation_time_1e18_per_ohm_m_s": {"300 K": [0.17, 1.5, 9.9, null], "600 K": [0.15, 1.4, 9.1, null], "900 K": [0.12, 1.1, 7.8, null]}, "conductivity_over_relaxation_time_by_axis_1e18_per_ohm_m_s": {"a": {"300 K": [0.16, 1.5, 10, null], "600 K": [0.15, 1.4, 9.4, null], "900 K": [0.12, 1.1, 8.2, null]}, "c": {"300 K": [0.17, 1.5, 9.5, null], "600 K": [0.15, 1.4, 8.6, null], "900 K": [0.11, 1.1, 7.2, null]}}, "undoped_seebeck_coefficient_microvolt_per_K": {"900 K": -615}, "undoped_seebeck_coefficient_with_scattering_by_density_of_states_microvolt_per_K": {"900 K": -897}, "undoped_seebeck_coefficient_by_axis_microvolt_per_K": {"a": {"900 K": -610}, "c": {"900 K": -627}}, "undoped_conductivity_over_relaxation_time_1e18_per_ohm_m_s": {"900 K": 0.00019}, "undoped_conductivity_over_relaxation_time_by_axis_1e18_per_ohm_m_s": {"a": {"900 K": 0.0002}, "c": {"900 K": 0.00019}}, "undoped_carriers_of_each_sign_per_cm3": {"900 K": 1300000000000000.0}, "fermi_level_above_the_conduction_band_bottom_eV": {"300 K": [-0.01, 0.09, 0.32, null], "600 K": [-0.08, 0.06, 0.29, null], "900 K": [-0.19, 0.0, 0.24, null]}, "conductivity_mass_in_electron_masses": {"300 K": [0.17, 0.18, 0.28, null], "600 K": [0.19, 0.2, 0.31, null], "900 K": [0.24, 0.25, 0.36, null]}, "seebeck_mass_in_electron_masses": {"300 K": [0.16, 0.16, 0.42, null], "600 K": [0.18, 0.19, 0.41, null], "900 K": [0.24, 0.26, 0.44, null]}, "highest_power_factor_over_relaxation_time_1e10_W_per_m_K2_s": {"300 K": 4.2, "600 K": 13, "900 K": 23}, "doping_at_that_power_factor_per_cm3": {"300 K": 2e+20, "600 K": 3e+20, "900 K": 3e+20}, "seebeck_coefficient_at_that_power_factor_microvolt_per_K": {"300 K": -49, "600 K": -83, "900 K": -109}, "with_a_coefficient_of_at_least_100_microvolt_per_K": {"highest_power_factor_over_relaxation_time_1e10_W_per_m_K2_s": {"300 K": 1.6, "600 K": 11}, "doping_at_that_power_factor_per_cm3": {"300 K": 5e+18, "600 K": 1e+20}, "seebeck_coefficient_at_that_power_factor_microvolt_per_K": {"300 K": -135, "600 K": -100}}, "gap_of_these_bands_eV": 1.63}, "structure": {"cell": {"a": 5.937, "c": 10.444}, "sites": [["Ag", "2a", 0, 0, 0], ["Ag", "2c", 0, 0.5, 0.25], ["Be", "2b", 0, 0, 0.5], ["Ge", "2d", 0, 0.5, 0.75], ["Se", "8g", 0.2022, 0.2414, 0.6183]], "relaxed_in": "r²SCAN", "starting_structure": "a calculated one from the Alexandria database"}, "ground_state": {"method": "r²SCAN", "program": "dft", "energy_above_hull_meV_per_atom": 8, "magnetic_order": "none"}, "notes_on_the_results": {"notes": ["The bands are r²SCAN's, corrected by a fit to HSE06's own levels at 36 k-points. Near the edges the fit misses a point that is left out of it by about 2 meV, on average.", "The bands have a gap of 1.63 eV, against a gap of 1.08 eV in r²SCAN with spin–orbit coupling.", "Within 0.3 eV of their bottom, the conduction bands have minima at Γ (one valley) and at the zone-boundary point k = (0.5, 0.5, 0) (2 valleys, 0.29 eV higher). Here k is in the reciprocal axes of the conventional cell. Valleys with a barrier of under 15 meV between them count as one.", "The undoped values hang on the gap, and the coefficient above all on the assumption that electrons and holes have the same relaxation time. At 900 K they hold only for a perfect crystal, since a real one's defects can outnumber so few carriers. At 900 K the coefficient can be tens of μV/K off, since the sums count no state over 18 kT from the Fermi level. At 300 and 600 K the gap is too wide for the sums to give them.", "A null Seebeck coefficient at one doping is where the Fermi level would lie over 0.5 eV beyond the gap, which wasn't calculated.", "The highest power factor is sought among the dopings of 10¹⁷ to 10²¹ per cm³ that give the coefficient the carriers' own sign, and leave the Fermi level within 0.5 eV of the gap. At 300 and 600 K its coefficient is under 100 μV/K in size, so the carriers' own conduction of heat would leave a poor thermoelectric."], "on_the_method": {"known_error": "In our only tests with gaps over 1 eV in r²SCAN, on three oxides and TiCoSb, whose gaps reach 2.2 eV, it fell short of all 14 measured coefficients, typically by a third."}}, "run_times": {"this_property": ["r²SCAN+SOC single point with band energies, 6 runs (8 atoms, 4×4×4 k-mesh): from 14 s (bands at 23 k-points) to 85 s (bands at 96 k-points) on 16 vCPUs, summing to 3.7 min.", "r²SCAN+SOC single point with band energies (8 atoms, 4×4×4 k-mesh, bands at 6 k-points): 37 s on 4 vCPUs (Intel Xeon Platinum 8259CL).", "Gaussian-process model of a hybrid's correction to the bands, 3 runs: 2 to 3 s each on 4 vCPUs (Intel Xeon), summing to 7 s.", "HSE06+SOC single point with band energies, 2 runs (8 atoms, 3×3×3 k-mesh, light settings): 1.7 min (bands at 12 k-points) and 2.4 min (bands at 18 k-points) on 16 vCPUs.", "BoltzTraP2, band interpolation and Boltzmann transport (8 atoms, 10 bands, 382 irreducible k-points): 13 s on 4 vCPUs (Intel Xeon).", "BoltzTraP2, band interpolation and search for valleys (8 atoms, 10 bands, 382 irreducible k-points): 12 s on 4 vCPUs (Intel Xeon).", "Together these used 2.2 vCPU-hours."]}}